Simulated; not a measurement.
{"formula": "MgCl2·H2O", "space_group": "Pnma", "property": "quasiparticle band gap", "method": {"name": "G₀W₀ from r²SCAN, without phonons or spin–orbit coupling", "program": "dft", "known_error": "In our tests on 11 crystals to which it gave over 7 eV, G₀W₀ from r²SCAN missed the measured band gap by 0.45 eV on average and by up to 0.9, and was too wide in all five oxides and too narrow in three of four fluorides."}, "notes": ["Excitons absorb light below this gap: by some tens of meV in a covalent semiconductor, by up to several tenths of an eV in an oxide, and by 1 to 4 eV where molecular ions or separate groups, such as NO₂⁻ or VO₄³⁻, hold them.", "The DFT code gives the quasiparticle levels, and our own scripts extrapolate them in plane waves and k-points and interpolate them onto a denser mesh of k-points.", "Coordinates of k are in the reciprocal axes of the conventional cell."], "caution": "Some of these results are doubtful; see the notes after them.", "structure": {"cell": {"a": 8.827, "b": 3.61, "c": 11.238}, "sites": [["Mg", "4c", 0.1839, 0.25, 0.0216], ["O", "4c", 0.3357, 0.25, 0.1531], ["H", "4c", 0.3106, 0.25, 0.2373], ["H", "4c", 0.4452, 0.25, 0.1447], ["Cl", "4c", 0.1873, 0.25, 0.4098], ["Cl", "4c", 0.4672, 0.25, 0.627]], "relaxed_in": "r²SCAN+rVV10", "starting_structure": "a measured one from the Crystallography Open Database"}, "values": {"band_gap_eV": 9.03, "gap_type": "direct, or nearly so", "valence_top_at": "Γ", "conduction_bottom_at": "Γ", "least_direct_gap_eV": 9.03, "numerical_error_eV": 0.07, "quasiparticle_weight_at_valence_top": 0.82, "quasiparticle_weight_at_conduction_bottom": 0.87, "gap_between_the_same_states_in_r²SCAN_eV": 6.4, "gap_between_the_same_states_with_bare_exchange_eV": 14.5}, "ground_state": {"method": "r²SCAN+rVV10", "program": "dft", "energy_above_hull_meV_per_atom": 0, "band_gap_eV": 6.31, "magnetic_order": "none"}, "notes_on_the_results": {"notes": ["G₀W₀ starts from r²SCAN without rVV10, whose gap on this structure is 6.40 eV.", "Other k-points, in another valley or along a flat band, lie so near an edge in energy that whether the gap is direct is too close to tell. Taken at face value, the valence band is 0.02 eV lower at a point near k = (0.36, 0, 0) than at Γ.", "On 20 k-points, with the screening and the empty bands cut off at 100 eV, G₀W₀'s gap is an unconverged 8.62 eV. Extrapolating the mesh, from 6 and 20 points, changes that by −0.01 eV. Extrapolating the basis, by runs with harder PAW files and cutoffs of up to 260 eV on a coarser mesh, and by a remainder that is fitted to higher cutoffs in small cells, changes it by +0.41 eV. The numerical error is about ±0.07 eV, mostly from the basis.", "Leaving out phonons usually makes so wide a gap wider than the real one, but G₀W₀ itself can fall short here, and the two errors then partly cancel: against measured gaps with the phonons' narrowing removed, G₀W₀ from r²SCAN was 0.3 eV too narrow in MgO and 0.9 in LiF."]}, "run_times": {"this_property": ["G₀W₀@r²SCAN quasiparticle energies with their ground state, 3 runs (24 atoms): from 22 s (3 k-points, 877 bands, 100 eV screening cutoff) to 59 s (6 k-points, 877 bands, 100 eV screening cutoff) on 4 vCPUs (Intel Xeon), summing to 2.3 min.", "G₀W₀@r²SCAN quasiparticle energies with their ground state, 2 runs (24 atoms): 46 s (3 k-points, 1,788 bands, 165 eV screening cutoff) and 52 s (20 k-points, 877 bands, 100 eV screening cutoff) on 16 vCPUs (Intel Xeon).", "G₀W₀@r²SCAN quasiparticle energies with their ground state (24 atoms, 3 k-points, 3,474 bands, 260 eV screening cutoff): 59 s on 60 vCPUs (Intel Xeon).", "r²SCAN+rVV10 single point with band energies (24 atoms, 32 k-points, bands at 10 k-points): 5 s on 16 vCPUs (Intel Xeon).", "Together these used 96 vCPU-minutes."]}}